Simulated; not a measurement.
{"formula": "Sr2AgAu3As4", "space_group": "P-4m2", "property": "electric field gradients and quadrupole couplings", "method": {"name": "r²SCAN", "program": "dft", "known_error": "These runs use's own PAW data, which differ from the ground state's."}, "notes": ["The gradients are for atoms at rest. Vzz is the tensor's principal value of largest size. A coupling is the size of eQVzz/h, for the isotope's tabulated quadrupole moment Q (Stone, IAEA, INDC(NDS)-0833, 2021). A site's number counts its element's sites in the structure's order.", "Spin–orbit coupling is left out, which can move the gradients at and beside Au. In our tests it moved some heavy elements' by next to nothing, and Bi's in Bi₂Se₃ by over half."], "caution": "Some of these results are doubtful; see the notes after them.", "values": {"sites": {"Sr": {"Vzz_1e21_V_per_m2": 1.14, "asymmetry": 0.07, "isotope": "87Sr", "quadrupole_coupling_size_MHz": 8.4, "highest_NQR_line_MHz": 1.4}, "Ag": {"Vzz_1e21_V_per_m2": -0.73, "asymmetry": 0.0}, "Au1": {"Vzz_1e21_V_per_m2": -2.91, "asymmetry": 0.0, "Vzz_axis": "along c", "isotope": "197Au", "quadrupole_coupling_size_MHz": 38.5, "highest_NQR_line_MHz": 19.2}, "Au2": {"Vzz_1e21_V_per_m2": -12.6, "asymmetry": 0.01, "Vzz_axis": "along c (towards a neighbouring As)", "isotope": "197Au", "quadrupole_coupling_size_MHz": 166, "highest_NQR_line_MHz": 83.2}, "As1": {"Vzz_1e21_V_per_m2": -14.7, "asymmetry": 0.0, "isotope": "75As", "quadrupole_coupling_size_MHz": 111, "highest_NQR_line_MHz": 55.4}, "As2": {"Vzz_1e21_V_per_m2": -15.2, "asymmetry": 0.0, "isotope": "75As", "quadrupole_coupling_size_MHz": 114, "highest_NQR_line_MHz": 57.2}, "As3": {"Vzz_1e21_V_per_m2": -7.02, "asymmetry": 0.01, "isotope": "75As", "quadrupole_coupling_size_MHz": 52.8, "highest_NQR_line_MHz": 26.4}}}, "structure": {"cell": {"a": 4.524, "c": 10.847}, "sites": [["Sr", "2g", 0, 0.5, 0.2477], ["Ag", "1a", 0, 0, 0], ["Au", "1b", 0.5, 0.5, 0], ["Au", "2g", 0, 0.5, 0.6305], ["As", "1c", 0.5, 0.5, 0.5], ["As", "1d", 0, 0, 0.5], ["As", "2g", 0, 0.5, 0.8629]], "relaxed_in": "r²SCAN", "starting_structure": "a calculated one from the Alexandria database"}, "ground_state": {"method": "r²SCAN", "program": "dft", "energy_above_hull_meV_per_atom": 92, "magnetic_order": "none"}, "notes_on_the_results": {"notes": ["By Löwdin's projections in the DFT code, Au1's d orbitals hold 9.69 electrons, and dxy + dx²−y² − (dxz + dyz)/2 − dz² is +0.03, with z along the axis of Vzz; Au2's d orbitals hold 9.57 electrons, and dxy + dx²−y² − (dxz + dyz)/2 − dz² is +0.01, with z along the axis of Vzz. These counts move charge from anions to cations, so they compare only between sites with like neighbours, and to about 0.03 electron. A positive imbalance makes Vzz more positive, but uneven p orbitals, which aren't counted, often outweigh it.", "The gradient at Au1 and Au2 is less sure than the known error says. Those of linear gold(I) were 11 to 38% too small, and those of square-planar gold(III) up to 1.9 mm/s off, most of all where the measured one is near zero.", "At Sr, Ag, As1, As2 and As3, a coarser mesh of k-points may change the gradient by up to a quarter, or by 0.04 × 10²¹ V/m² where it is small."]}, "run_times": {"this_property": ["r²SCAN single point with electric field gradients (10 atoms, 1,690 k-points): 4.8 min on 4 vCPUs (Intel Xeon).", "r²SCAN single point with electric field gradients on a coarser k-mesh as a check (10 atoms, 784 k-points): 1.7 min on 4 vCPUs (Intel Xeon).", "r²SCAN single point (10 atoms, 384 k-points): 80 s on 4 vCPUs (Intel Xeon).", "Together these used 31 vCPU-minutes."]}}